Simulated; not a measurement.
{"formula": "CsAuO", "space_group": "I4/mmm", "property": "vacancy", "of": {"defect": "O vacancy", "charge": 0}, "method": {"name": "r²SCAN+rVV10 supercell, relaxed in a fixed cell", "program": "dft", "known_error": "In 25 pure metals the vacancy's energy was 0.3 eV from the measured one on average and up to 1.1 eV off, and O's in twelve oxides 0.8 eV and up to 1.9; no alloy or metallic compound was checked, and of magnetic compounds only two oxides, whose O vacancies were 0.3 and 0.9 eV too high."}, "notes": ["It is in a supercell of 60 atoms that repeats every 10.1 Å.", "In the compound the chemical potential of O is at most its element's, and wherever it is lower, the vacancy costs less by as much.", "Only the neutral defect was calculated, though in a crystal with a gap a charged one may cost less.", "The values leave out spin–orbit coupling.", "The remaining notes are on the crystal's structure and ground state.", "In our tests on compounds of Rh, Ir, Pd, Pt or Au with oxygen or a halogen, the gap in r²SCAN+rVV10 was typically 30 to 50% narrower than HSE06's, which may itself be too wide."], "caution": "The crystal's structure or ground state is in some doubt; see the notes after the results.", "structure": {"cell": {"a": 10.092, "c": 6.137}, "sites": [["Cs", "8i", 0.2981, 0, 0], ["Au", "8h", 0.3532, 0.3532, 0], ["O", "8j", 0.2163, 0.5, 0]], "relaxed_in": "r²SCAN+rVV10", "starting_structure": "a calculated one from the Materials Project"}, "values": {"formation_energy_with_its_atom_put_in_its_element_eV": 2.68, "the_same_with_no_atom_moved_eV": 3.35, "element_as": "O₂ molecules", "change_of_net_moment_muB": 0.0}, "ground_state": {"method": "r²SCAN+rVV10", "program": "dft", "energy_above_hull_meV_per_atom": 0, "magnetic_order": "none"}, "notes_on_the_results": {"notes": ["Relaxing moves the nearest atoms: 2 Au by 0.07 Å inwards. The only distance that shortens by 0.4 Å or more, to under 3.6 Å, is Au–Au, from 2.96 to 2.54 Å.", "The crystal's gap in r²SCAN+rVV10 is 1.55 eV, and the vacancy leaves no level deep in it, and no free electrons or holes. Its filled levels lie in the valence band or near it, so any electrons that it frees lie that low, which doesn't rule out a deep donor.", "A learned potential (PET-OMat) gave DFT its first guess, and found no other low minimum by pushing the atoms around this vacancy.", "The remaining notes are on the crystal's structure and ground state.", "Learned potentials relaxed some other structures of this formula and put them higher, and DFT didn't calculate them, so one may still be lower."]}, "run_times": {"this_property": ["The learned potential PET-OMat, relaxations of a supercell with a vacancy (59 atoms, 1 defect position): 91 s on 16 vCPUs (AMD EPYC).", "r²SCAN+rVV10 relaxation in a fixed cell, 2 runs (9 k-points, 5 steps): 37 s (59 atoms) and 48 s (60 atoms) on 16 vCPUs (Intel Xeon).", "r²SCAN+rVV10 single point, 4 runs (59 atoms, 9 k-points): from 30 s to 47 s on 16 vCPUs (Intel Xeon), summing to 2.6 min.", "r²SCAN+rVV10 single point (12 atoms, 45 k-points): 14 s on 4 vCPUs (Intel Xeon).", "Together these used 90 vCPU-minutes.", "Its runs, timed or not, include those on the perfect crystal, but not any shared ones behind its element's energy."]}}